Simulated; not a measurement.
{"formula": "NaCuTiS3", "space_group": "Pnma", "property": "point defect", "of": {"defect": "Na vacancy"}, "method": {"name": "r²SCAN supercell at one k-point, searched from several starting structures in PBEsol, corrected for its size, and set against HSE06's band edges", "program": "VASP 6.6.1, with our DFT code for the band edges and the permittivity, and pydefect 0.10.1 for the correction"}, "notes": ["Charges from +1 to −1 were calculated, in a supercell of 72 atoms whose images lie 9.6 Å apart. There, at one mean-value k-point, away from Γ, VASP relaxed five defect structures with PBEsol, and then, with r²SCAN, the best at each charge that the defect held. A relaxation stops, often at its first step in the second functional, once it is predicted to gain under 4 meV more in the first or 8 meV in the second, and that gain is counted. One that runs out of steps may have up to 50 meV left. The size correction (after Kumagai and Oba) uses a static permittivity of 10 to 74 by axis, from our DFT code's perturbation theory with r²SCAN. That functional gives this crystal a direct gap of only 0.29 eV, so the permittivity is a rough one, from a coarse k-mesh that avoids the points of high symmetry.", "The remaining notes are on the crystal's structure and ground state.", "r²SCAN puts Cu's and Ag's filled d levels too high, so such a compound's gap is typically 0.6 to 1.1 eV too narrow, and can close."], "caution": "Some of these results are doubtful; see the notes after them.", "values": {"host_band_gap_eV": 0.96, "stable_charges": [0, -1], "further_charges_may_be_stable": true, "transition_levels": [{"charges": "0/-1", "above_valence_band_eV": null, "below_conduction_band_eV": null}], "formation_energy_with_fermi_level_at_valence_band_top_eV": {"0": null, "-1": 0.51}, "formation_energy_with_fermi_level_in_mid_gap_eV": 0.03, "growth_for_these_energies": {"favours_the_defect": "most", "chemical_potentials_from_elements_at_0_K_eV": {"Na": -2.39}, "in_equilibrium_with": ["solid CuS from our own calculations", "solid TiS₃ from the Materials Project", "solid CuTi₄S₈ (structure by analogy)"]}, "opposite_growth": {"chemical_potentials_from_elements_at_0_K_eV": {"Na": -1.58}, "in_equilibrium_with": ["solid Na₂Ti₃S₆ from Alexandria", "solid Na₂Cu₂TiS₄ from our own calculations"], "adds_to_formation_energy_eV": 0.8}}, "structure": {"cell": {"a": 12.886, "b": 3.572, "c": 9.587}, "sites": [["Na", "4c", 0.234, 0.25, 0.0421], ["Cu", "4c", 0.4885, 0.25, 0.5947], ["Ti", "4c", 0.0116, 0.25, 0.3258], ["S", "4c", 0.0948, 0.25, 0.5653], ["S", "4c", 0.3665, 0.25, 0.761], ["S", "4c", 0.401, 0.25, 0.3728]], "relaxed_in": "r²SCAN", "starting_structure": "a calculated one from the Materials Project"}, "ground_state": {"method": "r²SCAN", "program": "our DFT code", "energy_above_hull_meV_per_atom": 0, "magnetic_order": "none"}, "notes_on_the_results": {"notes": ["Aligned by the mean electrostatic potential, HSE06's valence-band top lies 0.42 eV below r²SCAN's, and its conduction-band bottom 0.24 eV above r²SCAN's, whose gap is 0.29 eV with the supercell's settings. Unless it is said below, a deep level stays put while those edges move, so its depth changes by that edge's shift.", "The level (0/−1) isn't settled: at a charge of 0, not every starting structure settled in the search for a distortion that traps its hole. It isn't known whether the defect can turn positive.", "At a charge of −1, its 7 nearest S (at first 2.85 to 3.19 Å away) move by under 0.05 Å on average, and its 3 nearest Cu (at first 3.42 Å away) move by under 0.05 Å on average.", "These further numbers aren't settled. By r²SCAN's own states, at 0 and −1, (0/−1) lies 0.16 eV inside the valence band. A carrier in a wide orbital is counted from its band edge there, and moves with it from r²SCAN to HSE06. The energy of so spread a hole depends on the cell. At its one k-point, the perfect crystal's highest filled level lies 0.20 eV below the valence-band top.", "These numbers aren't settled, and are only for information. With the Fermi level at the valence-band top, the formation energy came out at 0.49 eV or less at a charge of 0. A bound isn't a run's energy, but that of the next charge with a weakly bound carrier added.", "With the Fermi level less than 0.45 eV below the conduction-band bottom its energy is below zero, so it would form until it had pushed the Fermi level back."], "on_the_method": {"known_error": "This sort of defect wasn't checked systematically, but donors' levels deeper than 0.1 eV were 0.4 eV from measured ones on average, and anion vacancies' 0.6 eV; formation energies were 0.5 eV off for Schottky and Frenkel pairs, nearly all in halides, and a like calculation of neutral oxygen vacancies was 0.8 eV off."}}, "run_times": {"this_property": ["Our DFT code, r²SCAN single point (24 atoms, 20 k-points): 12 s on 4 vCPUs (AMD EPYC).", "Our DFT code, HSE06 single point with band energies, 2 runs (24 atoms, 48 k-points): 2.6 min (bands at 1 k-point) and 3.3 min (bands at 5 k-points) on 32 vCPUs (AMD EPYC).", "Our DFT code, HSE06 single point (24 atoms, 48 k-points): 2.5 min on 32 vCPUs (AMD EPYC).", "Our DFT code, r²SCAN single point with band energies (24 atoms, 48 k-points, bands at 4 k-points): 13 s on 4 vCPUs (AMD EPYC).", "Our DFT code, r²SCAN DFPT permittivity and Born charges with their ground state (24 atoms, 24 k-points): 6.5 min on 16 vCPUs (AMD EPYC).", "Our DFT code, r²SCAN DFPT Γ-point phonons with their ground state (24 atoms, 24 k-points): 51 min on 16 vCPUs (AMD EPYC).", "pydefect, finite-size charge corrections, 10 runs: 3 to 4 s each on 4 vCPUs, summing to 33 s.", "Its runs, timed or not, include those on the perfect crystal, and any on an element, but not those behind its hull of competing phases."]}}